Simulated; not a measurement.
{"series": "Binding of C₆H₁₅NO₃, to give M(III) with 1 × triethanolamine, at a net charge of +3", "what_changes": "the element M", "about": "These values are gathered from the members' own records, and the series may have further members that aren't given here. A pair of members is compared in the methods that have both. The methods disagree on it if two put it in opposite orders, each by more than any stated margin, and it's otherwise too close to tell if one is within that margin. Signs are counted likewise. A percentage is null where the mean size is within the margin. Agreement between methods doesn't show that they're right.", "quantities": [{"quantity": "log₁₀ K of binding, with 12 outer waters", "methods_and_checks": ["Single points in def2-TZVPD and SMD water, with any CCSD(T) in a local approximation (DLPNO) and near its basis limit, on B3LYP-D4's structures and vibrations of the lowest forms that a learned potential proposed, at 25 °C. Any CCSD(T) has ωB97M-V's outer waters. All methods share their arrangements, which scatter by about 6 kJ/mol a solute, so small differences between members may be chance. Against 553 binding constants that were measured, or follow from measured constants, ωB97M-V's values with 12 outer waters were 2.5 powers of ten off on average (50% of their mean size), with a mean error of +1.8. The other methods' average misses were: PBE0-D3(BJ) 3.3, r²SCAN-D4 2.9, CCSD(T) 2.5 (on 131). Between like-charged cases that differ only in the ion or the ligand, the 2741 changes were off by 67% of their measured mean size, and 92% of the 1754 of a power of ten or more had the right sign. Within one oxidation state, the 2708 changes were off by 67% of their measured mean size, and 92% of the 1736 of a power of ten or more had the right sign. The check of ωB97M-V, whose marks were 2 powers of ten, 50% and 85%, was missed."], "members": [{"member": "Al", "note": "[Al(H₂O)₆]³⁺ + C₆H₁₅NO₃ ⇌ [Al(C₆H₁₅NO₃)(H₂O)₅]³⁺ + H₂O.", "ωB97M-V": 7.4, "PBE0-D3(BJ)": 7.6, "r²SCAN-D4": 7.6}, {"member": "Fe", "note": "[Fe(H₂O)₆]³⁺ + C₆H₁₅NO₃ ⇌ [Fe(C₆H₁₅NO₃)(H₂O)₅]³⁺ + H₂O.", "ωB97M-V": 8.2, "PBE0-D3(BJ)": 8.0, "r²SCAN-D4": 9.2}, {"member": "Ga", "note": "[Ga(H₂O)₆]³⁺ + C₆H₁₅NO₃ ⇌ [Ga(C₆H₁₅NO₃)(H₂O)₅]³⁺ + H₂O.", "ωB97M-V": 6.1, "PBE0-D3(BJ)": 6.6, "r²SCAN-D4": 6.7}, {"member": "Ru", "note": "[Ru(H₂O)₆]³⁺ + C₆H₁₅NO₃ ⇌ [Ru(C₆H₁₅NO₃)(H₂O)₃]³⁺ + 3 H₂O.", "ωB97M-V": 10.7, "PBE0-D3(BJ)": 12.4, "r²SCAN-D4": 12.1}, {"member": "In", "note": "[In(H₂O)₆]³⁺ + C₆H₁₅NO₃ ⇌ [In(C₆H₁₅NO₃)(H₂O)₃]³⁺ + 3 H₂O.", "ωB97M-V": 7.4, "PBE0-D3(BJ)": 5.5, "r²SCAN-D4": 6.3}, {"member": "Ce", "note": "[Ce(H₂O)₈]³⁺ + C₆H₁₅NO₃ ⇌ [Ce(C₆H₁₅NO₃)(H₂O)₅]³⁺ + 3 H₂O.", "ωB97M-V": 6.5, "PBE0-D3(BJ)": 5.1, "r²SCAN-D4": 5.1}], "agreement": {"margin": 0.5, "all methods": {"on_each_member's_sign": {"agree": 6, "disagree": 0}, "on_each_pair's_order": {"agree": 10, "disagree": 1, "too_close_to_tell": 4}}, "PBE0-D3(BJ) against ωB97M-V": {"on_each_member's_sign": {"agree": 6, "disagree": 0}, "on_each_pair's_order": {"agree": 10, "disagree": 1, "too_close_to_tell": 4}, "mean_difference": -0.183, "mean_absolute_difference_as_percent_of_the_mean_size": 12.7, "mean_absolute_difference_in_changes_between_members_as_percent_of_their_mean_size": 85.8}, "r²SCAN-D4 against ωB97M-V": {"on_each_member's_sign": {"agree": 6, "disagree": 0}, "on_each_pair's_order": {"agree": 12, "disagree": 0, "too_close_to_tell": 3}, "mean_difference": 0.117, "mean_absolute_difference_as_percent_of_the_mean_size": 12.3, "mean_absolute_difference_in_changes_between_members_as_percent_of_their_mean_size": 73.7}}}, {"quantity": "log₁₀ K of binding, with no outer waters", "methods_and_checks": ["Single points in def2-TZVPD and SMD water, with any CCSD(T) in a local approximation (DLPNO) and near its basis limit, on B3LYP-D4's structures and vibrations of the lowest forms that a learned potential proposed, at 25 °C. Each species' form was chosen by ωB97M-V, allowing for outer waters, and so needn't be its lowest without them, or in another method. Against 553 binding constants that were measured, or follow from measured constants, ωB97M-V's values with no outer waters were 9.3 powers of ten off on average (185% of their mean size), with a mean error of +9.3. The other methods' average misses were: PBE0-D3(BJ) 10.0, r²SCAN-D4 10.1, LC-ωPBE-D3(BJ) 10.4, CCSD(T) 9.1 (on 188). Between like-charged cases that differ only in the ion or the ligand, the 2741 changes were off by 121% of their measured mean size, and 93% of the 1754 of a power of ten or more had the right sign. Within one oxidation state, the 2708 changes were off by 120% of their measured mean size, and 93% of the 1736 of a power of ten or more had the right sign. The check of ωB97M-V, whose marks were 2 powers of ten, 50% and 85%, was missed."], "members": [{"member": "Al", "note": "[Al(H₂O)₆]³⁺ + C₆H₁₅NO₃ ⇌ [Al(C₆H₁₅NO₃)(H₂O)₅]³⁺ + H₂O.", "ωB97M-V": 13.6, "PBE0-D3(BJ)": 14.4, "r²SCAN-D4": 14.2, "LC-ωPBE-D3(BJ)": 14.6}, {"member": "Fe", "note": "[Fe(H₂O)₆]³⁺ + C₆H₁₅NO₃ ⇌ [Fe(C₆H₁₅NO₃)(H₂O)₅]³⁺ + H₂O.", "ωB97M-V": 19.5, "PBE0-D3(BJ)": 21.3, "r²SCAN-D4": 22.6, "LC-ωPBE-D3(BJ)": 21.5}, {"member": "Ga", "note": "[Ga(H₂O)₆]³⁺ + C₆H₁₅NO₃ ⇌ [Ga(C₆H₁₅NO₃)(H₂O)₅]³⁺ + H₂O.", "ωB97M-V": 12.7, "PBE0-D3(BJ)": 13.7, "r²SCAN-D4": 13.7, "LC-ωPBE-D3(BJ)": 13.7}, {"member": "Ru", "note": "[Ru(H₂O)₆]³⁺ + C₆H₁₅NO₃ ⇌ [Ru(C₆H₁₅NO₃)(H₂O)₃]³⁺ + 3 H₂O.", "ωB97M-V": 19.6, "PBE0-D3(BJ)": 20.7, "r²SCAN-D4": 20.9, "LC-ωPBE-D3(BJ)": 21.2}, {"member": "In", "note": "[In(H₂O)₆]³⁺ + C₆H₁₅NO₃ ⇌ [In(C₆H₁₅NO₃)(H₂O)₃]³⁺ + 3 H₂O.", "ωB97M-V": 13.8, "PBE0-D3(BJ)": 13.3, "r²SCAN-D4": 12.8, "LC-ωPBE-D3(BJ)": 14.9}, {"member": "Ce", "note": "[Ce(H₂O)₈]³⁺ + C₆H₁₅NO₃ ⇌ [Ce(C₆H₁₅NO₃)(H₂O)₅]³⁺ + 3 H₂O.", "ωB97M-V": 7.3, "PBE0-D3(BJ)": 6.6, "r²SCAN-D4": 6.0, "LC-ωPBE-D3(BJ)": 8.3}], "agreement": {"margin": 0.5, "all methods": {"on_each_member's_sign": {"agree": 6, "disagree": 0}, "on_each_pair's_order": {"agree": 11, "disagree": 1, "too_close_to_tell": 3}}, "PBE0-D3(BJ) against ωB97M-V": {"on_each_member's_sign": {"agree": 6, "disagree": 0}, "on_each_pair's_order": {"agree": 12, "disagree": 0, "too_close_to_tell": 3}, "mean_difference": 0.583, "mean_absolute_difference_as_percent_of_the_mean_size": 6.8, "mean_absolute_difference_in_changes_between_members_as_percent_of_their_mean_size": 21.3}, "r²SCAN-D4 against ωB97M-V": {"on_each_member's_sign": {"agree": 6, "disagree": 0}, "on_each_pair's_order": {"agree": 11, "disagree": 1, "too_close_to_tell": 3}, "mean_difference": 0.617, "mean_absolute_difference_as_percent_of_the_mean_size": 9.6, "mean_absolute_difference_in_changes_between_members_as_percent_of_their_mean_size": 35.7}, "LC-ωPBE-D3(BJ) against ωB97M-V": {"on_each_member's_sign": {"agree": 6, "disagree": 0}, "on_each_pair's_order": {"agree": 13, "disagree": 0, "too_close_to_tell": 2}, "mean_difference": 1.28, "mean_absolute_difference_as_percent_of_the_mean_size": 8.9, "mean_absolute_difference_in_changes_between_members_as_percent_of_their_mean_size": 8.4}}}, {"quantity": "the product's shortest bond from the centre to that ligand, in Å", "methods_and_checks": ["B3LYP-D4 in C-PCM water, with no outer waters. Each species' form was chosen by ωB97M-V, allowing for outer waters, and so needn't be its lowest without them, or in another method."], "members": [{"member": "Al", "note": "In [Al(C₆H₁₅NO₃)(H₂O)₅]³⁺.", "B3LYP-D4": 1.769}, {"member": "Fe", "note": "In [Fe(C₆H₁₅NO₃)(H₂O)₅]³⁺.", "B3LYP-D4": 1.815}, {"member": "Ga", "note": "In [Ga(C₆H₁₅NO₃)(H₂O)₅]³⁺.", "B3LYP-D4": 1.85}, {"member": "Ru", "note": "In [Ru(C₆H₁₅NO₃)(H₂O)₃]³⁺.", "B3LYP-D4": 2.002}, {"member": "In", "note": "In [In(C₆H₁₅NO₃)(H₂O)₃]³⁺.", "B3LYP-D4": 2.271}, {"member": "Ce", "note": "In [Ce(C₆H₁₅NO₃)(H₂O)₅]³⁺.", "B3LYP-D4": 2.528}]}]}